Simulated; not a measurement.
{"series": "On surfaces of Al₂O₃ that end in a halide, Sn(acac)₂ hands one acac to a metal atom, and leaves with one of the surface's halogen atoms", "what_changes": "the face or the site", "about": "These values are gathered from the members' own records, and the series may have further members that aren't given here. A pair of members is compared in the methods that have both. The methods disagree on it if two put it in opposite orders, each by more than any stated margin, and it's otherwise too close to tell if one is within that margin. Signs are counted likewise. A percentage is null where the mean size is within the margin. Agreement between methods doesn't show that they're right.", "quantities": [{"quantity": "the reaction energy, in eV", "methods_and_checks": ["A model of a step in thermal atomic layer etching. Materials and reagents are varied systematically, so this pair needn't be a known or workable etch. A star marks what is bound to the surface. Each gas is the one written molecule, though some would condense or form dimers, as those of Al and Ga do strongly. Plane-wave PAW DFT on slabs in the DFT code, with no zero-point terms. A learned potential proposed the structures, r²SCAN+rVV10 converged them, and any other method is a single point on those. This sort missed our check against the temperatures at which chlorosilanes begin to exchange Cl for F on fluoride powders, which tests only an order. Over 14 cases, the path's highest point over the free reagent in r²SCAN+rVV10 put 16 of 22 like pairs (73%) in the measured order, where the mark was 75% and chance gives 50%. No other reagent or sort of surface was tested. Si(CH₃)₄, which doesn't react, lay above SiCl₄ on 5 of the 5 fluorides that have both values, where the mark was 5 of 6. No single step's measured barrier was found. RPBE has no dispersion term, so can put a state that dispersion binds, as it does a large adsorbed molecule, far too high. The methods' agreement is therefore also counted without it. A search with twice the effort and another seed led DFT to a highest saddle or a product over 0.1 eV lower in 8 of 28 repeated cases (by up to 1.19 eV), and to another sort of outcome in 3. On bare oxides alone, it found a lower one in 4 of 7. "], "members": [{"member": "amorphous Al₂O₃ with 7.2 F per nm²", "note": "F* + Sn(acac)₂ → acac* + SnF(acac). acac is acetylacetonate. It's on the prepared surface, which can rebuild to a lower form. The surface after is in the lowest form that was found with the ligand on that atom, and not the path's own. In that form the metal atom has moved by 2.8 Å, and the value includes that. Its own record lists a doubt.", "r²SCAN+rVV10": -1.19, "rev-vdW-DF2": -1.24, "RPBE": -1.09, "HSE06-D3(BJ)": -1.21, "ωB97M-V": -1.31}, {"member": "fluorinated α-Al₂O₃(0001), with 10.2 F per nm²", "note": "F* + Sn(acac)₂ → acac* + SnF(acac). acac is acetylacetonate. It's on the prepared surface, which can rebuild to a lower form. The surface after is in the lowest form that was found with the ligand on that atom, and not the path's own. Its own record lists a doubt.", "r²SCAN+rVV10": -1.47, "rev-vdW-DF2": -1.34, "RPBE": -0.99, "HSE06-D3(BJ)": -1.55, "ωB97M-V": -1.5}, {"member": "fluorinated α-Al₂O₃(0001), with 15.3 F per nm²", "note": "F* + Sn(acac)₂ → acac* + SnF(acac). acac is acetylacetonate. The surface after is in the lowest form that was found with the ligand on that atom, and not the path's own. Its own record lists a doubt.", "r²SCAN+rVV10": 0.98, "rev-vdW-DF2": 0.93, "RPBE": 1.23, "HSE06-D3(BJ)": 0.77, "ωB97M-V": 0.8}], "agreement": {"margin": 0.03, "all methods but RPBE": {"on_each_member's_sign": {"agree": 3, "disagree": 0}, "on_each_pair's_order": {"agree": 3, "disagree": 0}}, "all methods": {"on_each_member's_sign": {"agree": 3, "disagree": 0}, "on_each_pair's_order": {"agree": 2, "disagree": 1}}, "rev-vdW-DF2 against r²SCAN+rVV10": {"on_each_member's_sign": {"agree": 3, "disagree": 0}, "on_each_pair's_order": {"agree": 3, "disagree": 0}, "mean_difference": 0.01, "mean_absolute_difference_as_percent_of_the_mean_size": 6.3, "mean_absolute_difference_in_changes_between_members_as_percent_of_their_mean_size": 7.3}, "HSE06-D3(BJ) against r²SCAN+rVV10": {"on_each_member's_sign": {"agree": 3, "disagree": 0}, "on_each_pair's_order": {"agree": 3, "disagree": 0}, "mean_difference": -0.103, "mean_absolute_difference_as_percent_of_the_mean_size": 8.5, "mean_absolute_difference_in_changes_between_members_as_percent_of_their_mean_size": 7.8}, "ωB97M-V against r²SCAN+rVV10": {"on_each_member's_sign": {"agree": 3, "disagree": 0}, "on_each_pair's_order": {"agree": 3, "disagree": 0}, "mean_difference": -0.11, "mean_absolute_difference_as_percent_of_the_mean_size": 9.1, "mean_absolute_difference_in_changes_between_members_as_percent_of_their_mean_size": 6.1}, "RPBE against r²SCAN+rVV10": {"on_each_member's_sign": {"agree": 3, "disagree": 0}, "on_each_pair's_order": {"agree": 2, "disagree": 1}, "mean_difference": 0.277, "mean_absolute_difference_as_percent_of_the_mean_size": 22.8, "mean_absolute_difference_in_changes_between_members_as_percent_of_their_mean_size": 15.5}}}]}